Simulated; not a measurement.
{"what": "Modifying a surface, as before an etch: H replaced by Br, on Si(111), with one H on each top Si atom", "coverage": "9 exchanges in the cell, which is 7.8 per nm², or 1 for each (1×1) cell of the unreconstructed face", "series": "The coverage changes, through 1, 3, 6 and 9 in the cell.", "method": "Plane-wave PAW DFT in our DFT code, with a smooth cutoff centred on 570 eV, a Γ-centred 3×3 mesh, a dipole correction, and Gaussian smearing of 0.02 eV, extrapolated to zero. Slabs and gases were relaxed in r²SCAN+rVV10. RPBE, rev-vdW-DF2 and HSE06 are single points on the r²SCAN+rVV10 structures and lattice, and of those only rev-vdW-DF2 has dispersion. The cell keeps the untreated lattice, so a modified layer can be strained. Energies have no zero-point, thermal or spin–orbit terms, and none is a barrier. Each slab's energy had a search for lower electronic states, spin-polarised ones included (a lighter one in HSE06). Each gas is the lowest of a few shapes, in each functional's own lowest spin, which needn't be the measured ground state.", "starting_surface": "H₁₈Si₅₄, over 115.2 Å². The slab was cut from the bulk crystal, with 3 bilayers and an H-capped back. The lowest bilayer and its H are held.", "search": "Basin hopping with short anneals, on the learned potentials PET-MAD-XS and PET-MAD-S (1.6), which have no spin, tried 16,824 structures, with the added atoms on the surface, in its bonds and beneath it. The lowest structures on like materials, at a lower coverage (repeated at other sites) and with other added elements were also tried here, first on a learned potential. The surface's own atoms could move, but none was added or lost beyond the exchange, which fixes only the net composition. A structure didn't count if a molecule had come off (but for a hydride that hydrogen bonds hold), if two like added atoms had bonded, if one lay among the held atoms, or if it stood over 6 Å above the starting top. DFT calculated 2 of them and relaxed 2, with PET-MAD-S choosing the optimiser's steps. The lowest in this cell needn't be the real surface's form, nor one that it can reach.", "known_errors": "This kind's check against measurements passed for structures, and missed for energies and levels. In r²SCAN+rVV10, 25 bond lengths of adatoms on metals, Si and Ge were off by a mean 1.3% (0.03 Å), and the commonest site was right in all 30 layers, though for I on Ni(100) the lowest structure was a rebuilt one, and not the measured overlayer. It overbound H, O, Cl and I on metals by a mean 12% of the bond to the free atom (0.41 eV in 14 cases, against a mark of 8%), and by 28% in the four with a halogen. On those 14, rev-vdW-DF2 erred by 12% and RPBE by 5%. They take the lowest calculated coverage, which can be below the measured one. In r²SCAN+rVV10, eight changes of a work function, ionisation energy or electron affinity were off by a mean 38% (0.51 eV, against a mark of 25%), and 11 of 12 measured signs were right. The largest error was 87% (2.6 eV), for O on diamond, where the search found a rebuilt layer that the real surface needn't have. No binding energy was checked on a semiconductor. Against nine measured enthalpies of reactions among main-group gases, the bare electronic energies were off by a mean 2% (0.16 eV) in r²SCAN+rVV10, 8% in RPBE, 5% in rev-vdW-DF2 and 2% in HSE06. Against four of tungsten's fluorides, which also lack spin–orbit coupling, r²SCAN+rVV10 overbound by a mean 7% (0.9 eV). Removal energies haven't been checked against measurements, and aren't etch rates. They can jump by several eV between coverages, with how well the hole heals. Of about 1,600 whose remaining atoms another calculation also reached, a fifth were over 10% lower with the rest in its lowest known form. RPBE's removal energies can be far below the others'. In one test each on Si, TiN and HfO₂, relaxing the slabs in RPBE at its own volume raised them by 1, 5 and 19% (up to 0.65 eV), which closed under a fifth of that difference. A second search, twice as hard and from another seed, ended over 0.05 eV a cell above or below the first in 3 of 78 plain overlayers, and in 33 of 76 rebuilt layers. Those 33 differed by a median 3% of the mean reaction energy (0.04 eV), and four by over 10%. On the same structures and one k-point, VASP differed from our DFT code by a mean 0.7% in both 173 reaction energies (0.01 eV) and 100 removal energies (0.03 eV).", "lowest_structure_in_r²SCAN+rVV10": "The added atoms lie on the surface, and break none of its back bonds.", "reaction_energies_eV (negative is downhill)": [{"reaction": "H(surface) + HBr(g) → Br(surface) + H₂(g)", "mean_from_the_starting_surface": {"r²SCAN+rVV10": -0.85, "RPBE": -0.47, "rev-vdW-DF2": -0.83, "HSE06": -0.57}, "methods_on_its_sign": "they agree", "mean_from_6_to_9_in_the_cell": {"r²SCAN+rVV10": -0.74, "RPBE": -0.26, "rev-vdW-DF2": -0.71, "HSE06": -0.42}}, {"reaction": "H(surface) + 1/2 Br₂(g) → Br(surface) + 1/2 H₂(g)", "mean_from_the_starting_surface": {"r²SCAN+rVV10": -1.37, "RPBE": -0.95, "rev-vdW-DF2": -1.27, "HSE06": -1.11}, "methods_on_its_sign": "they agree"}], "taking_off_an_atom": {"about": "The energy to take one atom of the surface into the gas, alone or with ligands from within 5 Å. PET-MAD-S ranked up to 12 unlike atoms that have enough within that reach, mostly with only their own and the nearest others, and DFT relaxed what the easiest of those left behind. That had no further search, so each value is an upper bound on its reaction's energy in this cell. A lone atom was taken from a modified site. Bonds and moves are net changes, since a like atom can drop into the hole. Only these products were tried.", "from_this_surface": [{"leaves_as": "SiBr(g)", "its_unpaired_electrons_in_r²SCAN+rVV10": 1, "energy_eV": {"r²SCAN+rVV10": 6.23, "RPBE": 4.65, "rev-vdW-DF2": 5.6, "HSE06": 5.94}, "methods_on_the_sign": "they agree", "bonds_cut": {"Si–Si": 3}, "its_ligands": "It had 1 of its 1 ligand already.", "atoms_tried": 2, "largest_move_of_the_rest_Å": 0.15, "doubts": ["Some of these results are doubtful; see the notes after them."], "notes_on_the_results": {"doubts": ["It has little or no gap in r²SCAN+rVV10, and the mesh was chosen for a slab with one."]}}, {"leaves_as": "SiBr₂(g)", "its_unpaired_electrons_in_r²SCAN+rVV10": 0, "energy_eV": {"r²SCAN+rVV10": 5.88, "RPBE": 3.74, "rev-vdW-DF2": 5.04, "HSE06": 5.38}, "methods_on_the_sign": "they agree", "bonds_cut": {"Si–Si": 3, "Si–Br": 1}, "its_ligands": "It had 1 of its 2 ligands, and took 1 from other atoms.", "atoms_tried": 2, "largest_move_of_the_rest_Å": 0.54, "doubts": ["Some of these results are doubtful; see the notes after them."], "notes_on_the_results": {"doubts": ["It has little or no gap in r²SCAN+rVV10, and the mesh was chosen for a slab with one.", "In rev-vdW-DF2 the program warned of: uncompensated moments."]}}, {"leaves_as": "SiBr₄(g)", "its_unpaired_electrons_in_r²SCAN+rVV10": 0, "energy_eV": {"r²SCAN+rVV10": 6.63, "RPBE": 4.22, "rev-vdW-DF2": 6.15, "HSE06": 5.98}, "methods_on_the_sign": "they agree", "bonds_cut": {"Si–Si": 3, "Si–Br": 3}, "its_ligands": "It had 1 of its 4 ligands, and took 3 from other atoms.", "atoms_tried": 1, "largest_move_of_the_rest_Å": 0.53, "doubts": ["Some of these results are doubtful; see the notes after them."], "notes_on_the_results": {"doubts": ["It has little or no gap in r²SCAN+rVV10, and the mesh was chosen for a slab with one.", "In RPBE the program warned of: uncompensated moments.", "In rev-vdW-DF2 the program warned of: uncompensated moments."]}}], "from_the_starting_surface": [{"leaves_as": "SiH(g)", "its_unpaired_electrons_in_r²SCAN+rVV10": 1, "energy_eV": {"r²SCAN+rVV10": 6.97, "RPBE": 5.94, "rev-vdW-DF2": 6.39, "HSE06": 6.96}, "methods_on_the_sign": "they agree", "bonds_cut": {"Si–Si": 3}, "its_ligands": "It had 1 of its 1 ligand already.", "atoms_tried": 2, "largest_move_of_the_rest_Å": 0.11, "doubts": ["Some of these results are doubtful; see the notes after them."], "notes_on_the_results": {"doubts": ["It has little or no gap in r²SCAN+rVV10, and the mesh was chosen for a slab with one."]}}]}, "the_modified_layer": {"about": "All in r²SCAN+rVV10, as means over each group. For the surface's own atoms, two numbers are the values before and after the modification. Bonds are judged by distance. A back bond joins two of the starting surface's atoms, other than H and terminal groups, and counts as broken once it's 25% longer or another atom has gone into it. ICOHP (more negative for a stronger covalent bond, and not a bond energy) and the bond order ICOBI come from our DFT code's own, still provisional projection, and compare only between bonds of the same elements. Bader's charges are left out where their basins are in doubt. Löwdin's depend on the projection, and show only trends.", "added_atoms": [{"atoms": "9 Br, bonded to 1 Si", "height_over_those_Å": 2.23, "Bader_charge_e": -0.67, "Löwdin_charge_e": -0.14, "Br–Si": {"length_Å": 2.226, "ICOHP_eV": -6.37, "ICOBI": 0.94}}], "lowest_and_highest_added_atom_over_the_starting_top_Å": [0.74, 0.74], "mean_distance_to_the_nearest_like_added_atom_Å": {"Br": 3.84}, "the_surface's_atoms": [{"atoms": "9 Si, bonded to 1 Br of the added atoms", "rise_Å": 0.01, "Bader_charge_e": [0.67, 0.61], "change_of_Löwdin_charge_e": 0.16, "back_bonds_an_atom": {"before": 3.0, "kept": 3.0}, "kept_back_bonds": {"to": "Si", "length_Å": [2.346, 2.348], "ICOHP_eV": [-5.55, -5.51], "ICOBI": [0.938, 0.901]}}], "broken_back_bonds_in_the_cell": 0}, "levels_eV": {"about": "The edges are the highest filled and lowest empty levels on the mesh, from the vacuum over the top face. The whole slab's are often states of its untreated back. They are a thin slab's, which may be surface states, and aren't the bulk's ionisation energy or electron affinity.", "edges": {"r²SCAN+rVV10": {"before": {"whole_slab": [-4.92, -3.63]}, "after": {"whole_slab": [-5.58, -4.42]}}, "HSE06": {"before": {"whole_slab": [-5.15, -3.44]}, "after": {"whole_slab": [-5.88, -4.29]}}}, "rise_of_the_vacuum_level_over_the_held_atoms'_potential": {"r²SCAN+rVV10": 0.78, "RPBE": 0.65, "rev-vdW-DF2": 0.7, "HSE06": 0.85}}, "other_structures": {"others_that_r²SCAN+rVV10_relaxed_to_within_0.01_to_0.2_eV_a_cell": 0, "some_with_other_sites_or_bonds (which needn't be the next lowest)": [{"r²SCAN+rVV10_energy_above_this_one_eV_a_cell": 0.39, "added_atoms": "9 Br bonded to 1 Si. Broken bonds of the surface's own: 9. New ones: 9."}]}, "structure": {"about": "Relaxed in r²SCAN+rVV10, in Cartesian Å, and without its 45 deepest atoms.", "cell": [[11.531, 0.0, 0.0], [-5.766, 9.986, 0.0], [0.0, 0.0, 30.0]], "added": ["Br 5.77 1.11 12.76", "Br 0.00 4.44 12.76", "Br 5.77 7.77 12.76", "Br 1.92 1.11 12.76", "Br -1.92 7.77 12.76", "Br 3.84 4.44 12.76", "Br 1.92 7.77 12.76", "Br 9.61 1.11 12.76", "Br 7.69 4.44 12.76"], "others": ["Si 5.76 1.11 10.54", "Si 5.76 7.77 10.54", "Si 1.92 1.11 10.54", "Si 3.84 4.44 10.54", "Si 1.92 7.77 10.54", "Si 7.69 4.44 10.54", "Si 9.61 1.11 10.54", "Si 0.00 4.44 10.54", "Si -1.92 7.77 10.54", "Si -1.92 5.55 9.77", "Si 0.00 8.88 9.77", "Si 5.76 5.55 9.77", "Si 3.84 8.88 9.77", "Si 7.69 2.22 9.77", "Si -3.84 8.88 9.77", "Si 0.00 2.22 9.77", "Si 1.92 5.55 9.77", "Si 3.84 2.22 9.77"]}, "run_times": ["r²SCAN+rVV10 relaxation of the starting surface in our DFT code, with other functionals' single points (72 atoms): 305 s on 16 vCPUs (AMD EPYC).", "r²SCAN+rVV10 relaxations of a gas in our DFT code, with other functionals' single points, 7 runs (2 to 5 atoms): 29 to 682 s each on 8 vCPUs (AMD EPYC, Intel Xeon).", "relaxations with the treatment undone, on the learned potential PET-MAD-S (1.6): 64 s on 16 vCPUs (Intel Xeon 6975P-C).", "r²SCAN+rVV10 relaxations of the surfaces that products leave behind, in our DFT code, with other functionals' single points, 2 runs (67 to 70 atoms): 1,516 to 6,138 s each on 16 vCPUs (AMD EPYC).", "HSE06 single points in our DFT code, from r²SCAN+rVV10's states, 2 runs (70 atoms): 48 to 104 s each on one H200.", "a look for atoms to remove, on the learned potential PET-MAD-S (1.6), 2 runs: 21 to 25 s each on 16 vCPUs (Intel Xeon).", "basin hopping on the learned potentials PET-MAD-XS and PET-MAD-S (1.6), 2 runs (72 atoms): 995 to 1,649 s each on 16 vCPUs (AMD EPYC, Intel Xeon).", "r²SCAN+rVV10 relaxations of a coverage's candidates in our DFT code, with other functionals' single points (72 atoms): 1,933 s on 16 vCPUs (Intel Xeon).", "relaxations with a learned potential, and not DFT, 3 runs (72 atoms): 1 s each on one shared H100."]}